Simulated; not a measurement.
{"formula": "CeEr3S6", "space_group": "P2_1/m", "property": "a calculation that gave no result", "of": {"calculation": "the dielectric response"}, "method": {"name": "the dielectric response, for the crystal as relaxed in r²SCAN", "program": "our DFT code"}, "notes": ["Perturbation theory here doesn't take r²SCAN with spin. So this calculation moves atoms for the vibrations and the Born charges, and takes the electronic permittivity from HSE06, or failing that from PBEsol. It also repeats the whole in PBEsol, for comparison.", "The remaining notes are on the crystal's structure and ground state.", "Er is calculated as trivalent, with its 4f electrons held in the core, so their moment and levels are left out. Its PAW file is pslibrary's, regenerated with an added f projector that was set by agreement with VASP.", "r²SCAN leaves the 4f electron of trivalent Ce at the Fermi level, which can make an insulator a metal. A partly filled 4f shell has several states in r²SCAN, and a calculation can end in one that is up to 0.1 eV per atom above the lowest.", "Beside the open 4f shell of trivalent Ce, Eu or Yb, the gap in r²SCAN usually opens at the 4f levels, and was 4 to 8 times too narrow in our tests on five oxides.", "r²SCAN can choose the wrong magnetic order, or give one to a crystal that really has none."], "caution": "The crystal's structure or ground state is in some doubt; see the notes after the results.", "structure": {"cell": {"a": 11.007, "b": 3.965, "c": 11.265, "beta": 108.86}, "sites": [["Ce", "2e", 0.0498, 0.25, 0.1949], ["Er", "2e", 0.1611, 0.25, 0.5872], ["Er", "2e", 0.4429, 0.25, 0.3333], ["Er", "2e", 0.679, 0.25, 0.0012], ["S", "2e", 0.12, 0.25, 0.9633], ["S", "2e", 0.3935, 0.25, 0.5576], ["S", "2e", 0.478, 0.25, 0.1116], ["S", "2e", 0.7318, 0.25, 0.7709], ["S", "2e", 0.8025, 0.25, 0.2511], ["S", "2e", 0.918, 0.25, 0.5922]], "relaxed_in": "r²SCAN", "starting_structure": "a calculated one from the Materials Project"}, "ground_state": {"method": "r²SCAN", "program": "our DFT code", "energy_above_hull_meV_per_atom": 0, "magnetic_order_without_the_4f_moments_of_Er": "ferromagnetic", "kind_of_order_is_decided_in_this_method": false}, "notes_on_the_results": {"notes": ["The electrons, or their response, did not reach self-consistency.", "The remaining notes are on the crystal's structure and ground state.", "The magnetic order is undecided, since the lowest states are too close to rank with confidence.", "The gap depends on the order: in r²SCAN and on the same k-points, another state, with opposed spins and no net moment, has a gap that is 0.06 eV wider."]}, "run_times": {"this_calculation": ["Our DFT code, r²SCAN finite-difference Γ-point phonons with their ground state, with its SCF unconverged, 2 runs (20 atoms, 90 k-points, spin-polarised): 3.9 to 5.1 min each on 16 vCPUs."]}}